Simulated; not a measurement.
{"formula": "RbAgZrTe2S", "space_group": "P2_1/m", "property": "spin–orbit splittings at the band edges", "method": {"name": "r²SCAN with spin–orbit coupling", "program": "dft", "known_error": "In our tests on 11 semiconductors with no atom heavier than tellurium, r²SCAN's split-off energies were typically 5% under the measured ones (in Carrier and Wei, arXiv:cond-mat/0403409), while its gaps are usually too narrow, and its spin splittings have had only one test against measurement (Sakano et al., arXiv:1205.3005)."}, "notes": ["The bands, and so the gap, were made self-consistent with spin–orbit coupling, with no atom moved.", "The crystal has an inversion, which with time reversal keeps every level twofold, so no band's spins are split.", "Coordinates of k are in the reciprocal axes of the conventional cell.", "The remaining notes are on the crystal's structure and ground state.", "r²SCAN+rVV10 puts Cu's and Ag's filled d levels too high, so such a compound's gap is typically 0.6 to 1.1 eV too narrow, and can close."], "values": {"r²SCAN_gap_without_the_coupling_eV": 0.23, "r²SCAN_gap_with_the_coupling_eV": 0.2, "valence_top_at": "Γ", "conduction_bottom_at": "zone-boundary point k = (0, 0, 0.5)", "valence_spin_splitting_meV": 0, "valence_spin_splitting_coefficient_α_eV_Å": 0, "conduction_spin_splitting_meV": 0, "conduction_spin_splitting_coefficient_α_eV_Å": 0}, "structure": {"cell": {"a": 8.819, "b": 4.076, "c": 10.367, "beta": 111.98}, "sites": [["Rb", "2e", 0.2304, 0.25, 0.2325], ["Ag", "2e", 0.426, 0.25, 0.8959], ["Zr", "2e", 0.8291, 0.25, 0.3552], ["Te", "2e", 0.4013, 0.25, 0.6234], ["Te", "2e", 0.774, 0.25, 0.0634], ["S", "2e", 0.977, 0.25, 0.6244]], "relaxed_in": "r²SCAN+rVV10", "starting_structure": "a calculated one from the Open Quantum Materials Database"}, "ground_state": {"method": "r²SCAN+rVV10", "program": "dft", "energy_above_hull_meV_per_atom": 0, "magnetic_order": "none"}, "notes_on_the_results": {"notes": ["Without the coupling, neither edge is a threefold level that lies clear of the other bands, so no split-off energy is given."]}, "run_times": {"this_property": ["r²SCAN single point, 2 runs (12 atoms): 13 s (32 k-points) and 31 s (120 k-points) on 4 vCPUs (Intel Xeon).", "r²SCAN single point with band energies, 2 runs (12 atoms, 72 k-points): 11 s (bands at 37 k-points) and 12 s (bands at 120 k-points) on 16 vCPUs (AMD EPYC).", "r²SCAN single point with band energies, 2 runs (12 atoms, 72 k-points): 26 s (bands at 10 k-points) and 34 s (bands at 20 k-points) on 4 vCPUs (Intel Xeon).", "r²SCAN+SOC single point with band energies (12 atoms, 48 k-points, with a search for the band edges over many further k-points): 15 s on 16 vCPUs (AMD EPYC).", "Together these used 17 vCPU-minutes."]}}